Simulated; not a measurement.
{"formula": "FrHPo", "space_group": "Amm2", "property": "optical response and colour of a metal", "method": {"name": "r²SCAN+rVV10", "program": "dft", "known_error": "In our tests on 21 metals, its reflectance near 633 nm missed the measured one by 4 percentage points in the median, but by 19 to 28 in copper, TiN and AuAl₂, and in an earlier test by 38 in VN."}, "notes": ["The spectrum is that of independent particles, without local fields or spin–orbit coupling. The free electrons' damping isn't calculated, but taken as 0.1 eV. The transitions between bands are smeared by 0.1 eV, and their lifetimes, which would smooth peaks and dips, are left out.", "The lowest plasmon is taken as the first energy at which ε₁ rises through zero with an ε₂ under 2, or under 5 if that zero is sharp. The strongest peak of energy loss can lie far higher.", "The remaining notes are on the crystal's structure and ground state.", "Nearly all the compounds of Fr and Po from which the hull is built are copies of like elements' compounds, so a missing competing phase is likelier than usual."], "caution": "Some of these results are doubtful; see the notes after them.", "structure": {"cell": {"a": 6.466, "b": 6.318, "c": 11.07}, "sites": [["Fr", "2a", 0, 0, 0], ["Fr", "2b", 0.5, 0, 0.3362], ["H", "4d", 0, 0.0596, 0.3004], ["Po", "4c", 0.2503, 0, 0.6682]], "relaxed_in": "r²SCAN+rVV10", "starting_structure": "a guess, made by putting other elements into another crystal's structure, with its cell estimated from like compounds, by learned potentials and a fit to DFT's volumes"}, "values": {"unscreened_plasma_energy_of_free_electrons_eV": 3.67, "least_unscreened_plasma_energy_over_polarisations_eV": 0.42, "polarisation_of_plasmon_and_onset": "along a", "lowest_plasmon_eV": 3.13, "interband_onset_eV": 3.5, "width_of_clear_window_above_plasmon_eV": 0.37, "reflectance_percent": {"450 nm": 34, "550 nm": 39, "633 nm": 41, "650 nm": 41}, "permittivity_at_633_nm": {"ε1": 1.0, "ε2": 0.25}, "interband_ε2": {"0.5 eV": 0.01, "0.75 eV": 0.01, "1 eV": 0.06, "1.25 eV": 0.09, "1.5 eV": 0.17, "2 eV": 0.08, "3 eV": 0.2, "5 eV": 4.0}, "colour_CIELAB": {"L*": 69, "a*": 0, "b*": 7, "C*": 7}, "sunlight_absorbed_by_an_opaque_piece_percent": 62, "daylight_through_a_10_nm_film_percent": 80, "width_of_hyperbolic_range_eV": 2.7, "absorption_of_a_small_sphere_in_water_um2_per_um3": {"400 to 700 nm": 29, "700 to 1350 nm": 0.67}, "mean_interband_ε2_from_800_to_2500_nm": 0.06}, "ground_state": {"method": "r²SCAN+rVV10", "program": "dft", "energy_above_hull_meV_per_atom": 14, "magnetic_order": "none"}, "notes_on_the_results": {"notes": ["A reflectance is a flat surface's at normal incidence, and the colour is that of its mirror reflection in daylight. They and ε are means over polarisations. The film is free-standing, and the sunlight is AM1.5G. The sphere is far smaller than the wavelength, and a value for a range is a mean over photon energy.", "The crystal is so anisotropic that the film is calculated from the whole tensor of ε, and not from its mean. The film's value is the daylight that passes through flat grains which are much wider than the wavelength, averaged over all their orientations, for unpolarised light that falls face on. A single crystal 10 nm thick would pass 56 to 94%, depending on its orientation. A film whose grains are far smaller than its thickness would pass 73%, by Bruggeman's effective medium. We haven't tested either model of the grains against a measured film, and grains of a size between them can give a value outside both.", "The free electrons' plasma energy is 3.67 eV (6.3 along a, 0.4 along b and 0.5 along c). The plasmon is given for light polarised along a, where the crystal conducts best. With the transitions between bands, the lowest plasmon lies at 3.13 eV, where that polarisation's ε₁ rises through zero and ε₂, with the free electrons' part, is 0.27. By axis, the lowest plasmons are: 3.13 eV along a, none under 8 eV (a zero at 0.31 eV is too damped) along b and 0.33 eV along c.", "Up to 8 eV, the mean ε₂ of the transitions between bands has local peaks of 0.22 at 1.6 eV, 8.1 at 4.3 eV and 3.5 at 7.1 eV. For light polarised along a, the ε₂ of the transitions between bands first reaches 1 at 3.50 eV. It stays under 1 from the plasmon up to 3.50 eV, which is a clear window of 0.37 eV.", "At 633 nm, by axis, ε is −6.8 + 0.67i along a, 5.0 + 0.04i along b and 4.8 + 0.03i along c. Depending on the polarisation, it reflects 94% along a, 15% along b and 14% along c, a contrast of 80 points.", "Between 0.5 and 5 eV, a small sphere of it in water absorbs with its most prominent peak at 2.34 eV, where its cross-section for each volume is 113 μm² per μm³ and ε is −3.5 + 0.74i for the polarisation that absorbs most. The sphere's plasmon needs ε₁ near −3.5 and a small ε₂.", "From 0.37 eV to 3.07 eV the crystal is hyperbolic: ε₁ is negative for one polarisation and positive for another, and in both larger in size than ε₂. The loss matters least at 1.84 eV, where ε is −8.3 + 0.75i along a, 4.9 + 0.04i along b and 4.7 + 0.03i along c. Its lower end is set by the positive ε₁, and just beyond it ε is 0.98 + 1.1i along b. Its upper end is set by the negative ε₁, and just beyond it ε is −0.28 + 0.31i along a.", "Its free electrons move almost only along one direction. Such a metal often opens a gap by a Peierls distortion, which needs a larger cell or less symmetry than the relaxation allows."]}, "run_times": {"this_property": ["r²SCAN+rVV10 single point with independent-particle optics (6 atoms, 300 k-points, 60 empty bands, k·p interpolation between the k-points): 81 min on 4 vCPUs (Intel Xeon)."]}}